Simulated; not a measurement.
{"formula": "SrCu2S2", "space_group": "Fddd", "property": "effective masses", "method": {"name": "r²SCAN without spin–orbit coupling or phonons, as the bare bands' conductivity masses, averaged over each edge's carriers at 300 K", "program": "The DFT code and BoltzTraP2 26.3.1", "known_error": "In our tests against HSE06 with spin–orbit coupling, r²SCAN's mean masses were 8% off for the electrons of 12 semiconductors and 13% off for the holes of nine, which were mostly too light."}, "notes": ["A carrier's mass is the harmonic mean over directions.", "The distance to the next band is the least at one k-point, among the states within 0.1 eV of the edge.", "A density-of-states mass gives the effective density of states at 300 K, and can lie under the conductivity mass where a band isn't parabolic.", "The remaining notes are on the crystal's structure and ground state.", "r²SCAN puts Cu's and Ag's filled d levels too high, so such a compound's gap is typically 0.6 to 1.1 eV too narrow, and can close."], "caution": "The crystal's structure or ground state is in some doubt; see the notes after the results.", "values": {"electron_mass_mₑ": 0.24, "electron_masses_by_direction_mₑ": {"along b": 0.21, "along a": 0.24, "along c": 0.26}, "electron_density_of_states_mass_mₑ": 0.23, "effective_density_of_conduction_states_at_300_K_per_cm3": 2.7e+18, "conduction_bottom_at": "Γ", "distance_to_the_next_conduction_band_eV": 0.03, "hole_mass_mₑ": 0.64, "hole_masses_by_direction_mₑ": {"along b": 0.57, "along c": 0.68, "along a": 0.7}, "hole_density_of_states_mass_mₑ": 0.57, "effective_density_of_valence_states_at_300_K_per_cm3": 1.1e+19, "valence_top_at": "Γ", "distance_to_the_next_valence_band_eV": 0.17}, "structure": {"origin_choice": 2, "cell": {"a": 7.797, "b": 9.627, "c": 10.077}, "sites": [["Sr", "8a", 0.125, 0.125, 0.125], ["Cu", "16f", 0.125, 0.4968, 0.125], ["S", "16g", 0.125, 0.125, 0.4177]], "relaxed_in": "r²SCAN", "starting_structure": "a calculated one from the Alexandria database"}, "ground_state": {"method": "r²SCAN", "program": "dft", "energy_above_hull_meV_per_atom": 82, "magnetic_order": "none"}, "notes_on_the_results": {"notes": ["The remaining notes are on the crystal's structure and ground state.", "Another structure of this formula, one built by analogy in space group Pnma, lies 71 meV per atom below the crystal."]}, "run_times": {"this_property": ["r²SCAN single point with band energies, 2 runs (10 atoms, 4×4×4 k-mesh): 11 s (bands at 58 k-points) and 20 s (bands at 98 k-points) on 4 vCPUs.", "r²SCAN single point with band energies, 4 runs (10 atoms, 4×4×4 k-mesh): from 7 s (bands at 187 k-points) to 12 s (bands at 185 k-points) on 16 vCPUs, summing to 37 s.", "BoltzTraP2, band interpolation and Boltzmann transport (10 atoms, 5 bands, 504 irreducible k-points): 17 s on 4 vCPUs (Intel Xeon).", "Together these used 13 vCPU-minutes."]}}